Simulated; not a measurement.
{"formula": "Y3Pt2Zn", "space_group": "P4/mmm", "property": "relaxed structure and formation energy", "method": {"name": "r²SCAN", "program": "our DFT code", "known_error": "On alloys and other crystals with few anions or none in our tests, it missed measured formation enthalpies by 0.05 eV per atom and volumes by 1.5% on average. Its competing phases and elements may have used any of our builds. Put on one zero, their energies agreed within 0.13 meV per atom in nine of ten, but about one magnetic run in fifty ended in another state."}, "notes": ["A learned potential took the relaxation's first steps, and DFT finished it. No distortion of lower symmetry was looked for, except any that an order of spins or orbitals brings, so the crystal may be unstable against one.", "The values with spin–orbit coupling rest on a further run, with no atom moved. All the others leave it out. In our tests on six compounds, our DFT code and VASP differed by 0.01 eV per atom on average in the coupling's effect on the formation energy.", "The hull is built from a list of measured and predicted phases of these elements, in the same method. Most of those were relaxed by a learned potential and then loosely by DFT, which in a few left the potential's cell as it was.", "In our tests the cohesive energies of 22 transition metals missed by 0.4 eV per atom on average, and a compound carries its elements' errors in proportion.", "The states at the Fermi level are averaged over about 0.1 eV.", "A label such as Y1 counts that element's sites, in the structure's order.", "The formation energy is relative to hcp Y (ferromagnetic in r²SCAN, unlike the real metal; the moments lower that metal by about 40 meV per Y atom), fcc Pt and hcp Zn.", "Our list of phases has no other structure of this formula, so none was compared."], "values": {"formation_energy_eV_per_atom": -0.993, "energy_above_hull_meV_per_atom": 47, "cohesive_energy_eV_per_atom": 5.19, "band_gap_eV": 0.0, "states_at_fermi_level_per_eV_per_atom": 0.54, "unenhanced_sommerfeld_coefficient_mJ_per_K2_per_mol_of_atoms": 1.27, "density_g_per_cm3": 9.29, "volume_Å3_per_atom": 21.52, "magnetic_order": "none", "formation_energy_with_spin_orbit_eV_per_atom": -0.972, "band_gap_with_spin_orbit_eV": 0.0, "states_at_fermi_level_with_spin_orbit_per_eV_per_atom": 0.53, "dimensions_of_bonding": 3, "is_polar": false, "nearest_neighbours_Å": {"Y–Pt": 3.0, "Y–Zn": 3.08}, "neighbours": {"Y1": "8 Pt at 3.03 Å and 6 Y (2 at 3.37 and 4 at 3.54 Å)", "Y2": "4 Pt at 3.00 Å, 4 Zn at 3.08 Å and 6 Y (1 at 3.37, 4 at 3.54 and 1 at 3.58 Å)", "Pt": "8 Y (4 at 3.00 and 4 at 3.03 Å), 5 Pt (1 at 3.43 and 4 at 3.54 Å) and 1 Zn at 3.45 Å", "Zn": "8 Y at 3.08 Å and 2 Pt at 3.45 Å"}, "shortest_distances_of_other_pairs_Å": {"Zn–Zn": 3.54}, "lowest_mixture_of_other_formulas": [{"formula": "Y2PtZn", "space_group": "P2_1/m", "share_of_atoms": 0.667, "formation_energy_eV_per_atom": -0.884, "structure_is_from": "Alexandria"}, {"formula": "YPt", "space_group": "Pnma", "share_of_atoms": 0.333, "formation_energy_eV_per_atom": -1.351, "structure_is_from": "the Materials Project"}], "energy_above_that_mixture_meV_per_atom": 47}, "structure": {"cell": {"a": 3.537, "c": 10.32}, "sites": [["Y", "1a", 0, 0, 0], ["Y", "2g", 0, 0, 0.3266], ["Pt", "2h", 0.5, 0.5, 0.166], ["Zn", "1d", 0.5, 0.5, 0.5]], "relaxed_in": "r²SCAN", "before_relaxation": {"source": "a calculated one from the Alexandria database", "space_group": "P4/mmm", "cell": {"a": 3.564, "c": 10.323}, "sites": [["Y", "1a", 0, 0, 0], ["Y", "2g", 0, 0, 0.3282], ["Pt", "2h", 0.5, 0.5, 0.1669], ["Zn", "1d", 0.5, 0.5, 0.5]]}}, "notes_on_the_results": {"notes": ["No lower state came from starting with parallel spins."]}, "run_times": {"relaxation_and_ground_state": ["The learned potential PET-MAD, first guess at the structure, which DFT may not use (6 atoms): 18 s on 4 vCPUs (Intel Xeon).", "Our DFT code, r²SCAN single point, 5 runs (6 atoms): from 7 s (256 k-points, light settings) to 13 s (726 k-points) on 4 vCPUs (AMD EPYC), summing to 51 s.", "Our DFT code, r²SCAN relaxation (6 atoms, 288 k-points, 5 steps): 17 s on 4 vCPUs (AMD EPYC).", "Our DFT code, r²SCAN single point with band energies (6 atoms, 384 k-points, bands at 164 k-points): 11 s on 4 vCPUs (AMD EPYC).", "Our DFT code, r²SCAN single point with density of states (6 atoms, 128 k-points, 1,024-point k-mesh for the density of states): 9 s on 4 vCPUs (AMD EPYC).", "Our DFT code, r²SCAN+SOC single point with density of states (6 atoms, 128 k-points, 1,024-point k-mesh for the density of states): 13 s on 16 vCPUs (AMD EPYC).", "Together these used 11 vCPU-minutes."]}}